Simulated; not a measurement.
{"formula": "VRhH", "space_group": "P4/mmm", "property": "plasma frequency and Fermi velocity", "method": {"name": "r²SCAN", "program": "The DFT code and BoltzTraP2 26.3.1", "known_error": "In our tests on 28 metals, its plasma frequencies missed the measured ones by 13% in the median and were mostly too high, most of all in the magnets Fe and FeSn, at 1.7 and 2.6 times the measured."}, "notes": ["BoltzTraP2 interpolated the bands from 320 irreducible k-points. The sums over the Fermi surface are at 300 K, without spin–orbit coupling. The plasma frequency is Drude's, unscreened. All electrons are taken to have one mean free path λ, which isn't calculated. Correlations that make electrons heavier are left out.", "These are the figures of the magnetic order that is given, and can change much with that order."], "caution": "The crystal's structure or ground state is in some doubt; see the notes after the results.", "values": {"plasma_frequency_eV": 5.48, "rms_fermi_velocity_1e5_m_per_s": 5.22, "resistivity_times_mean_free_path_1e-16_ohm_m2": 9.1, "lowest_plasma_frequency_eV": 5.1, "highest_plasma_frequency_eV": 6.17, "resistivity_times_mean_free_path_along_best_axis_1e-16_ohm_m2": 8.22, "resistivity_times_mean_free_path_along_worst_axis_1e-16_ohm_m2": 9.61}, "structure": {"cell": {"a": 2.76, "c": 3.793}, "sites": [["V", "1a", 0, 0, 0], ["Rh", "1d", 0.5, 0.5, 0.5], ["H", "1c", 0.5, 0.5, 0]], "relaxed_in": "r²SCAN", "starting_structure": "a calculated one from the Open Quantum Materials Database"}, "ground_state": {"method": "r²SCAN", "program": "dft", "energy_above_hull_meV_per_atom": 22, "magnetic_order": "antiferromagnetic"}, "notes_on_the_results": {"notes": ["The plasma frequency is 5.10 eV in the ab plane and 6.17 along c, with a root mean square of 5.48. On their own k-mesh, these sums have 0.41 states per eV and atom at the Fermi level.", "The resistivity times λ is 9.61 × 10⁻¹⁶ Ω m² in the ab plane and 8.22 along c, with a harmonic mean of 9.10.", "The remaining notes are on the crystal's structure and ground state.", "Only some starts reach its moments, and DFT often gives such a metal moments that the real one lacks, so this one's may not be real."]}, "run_times": {"this_property": ["r²SCAN single point with band energies, 3 runs (6 atoms, 3,456 k-points, spin-polarised): from 7 s to 13 s (both of those: bands at 320 k-points) on 16 vCPUs, summing to 29 s.", "BoltzTraP2, band interpolation and Boltzmann transport, 2 runs (6 atoms, 12 bands): 11 s (129 irreducible k-points) and 12 s (320 irreducible k-points) on 4 vCPUs (AMD EPYC).", "Together these used 9.3 vCPU-minutes."]}}